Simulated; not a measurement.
{"formula": "CaCoOS", "space_group": "P6_3mc", "property": "orbital make-up of the electronic states", "method": {"name": "r²SCAN, with Löwdin's projections of the states", "program": "our DFT code", "known_error": "In our tests on 61 crystals, our DFT code and VASP agreed within 0.05 eV on a centre and 1 point on a share nine times in ten, but another choice of orbitals often changes a share by 10 to 60% of itself, and typically moves a centre by 0.1 eV, or by 0.3 for an early metal's d and 0.7 for a metal's p."}, "notes": ["Our DFT code projects the states on free atoms' orbitals, made orthogonal by Löwdin's method, and our own script averages over energy, so counts and shares are approximate.", "A shell's centre is the mean energy of the middle 80% of its filled states, over all its element's atoms, and its marks are the means around their 10% and 90% points. Its count includes its share of the bonds, so a formally empty shell has one too.", "What a shell has below the lowest energy that is counted, as in the 2s bands of N, O and F, is left out, so its count can be short.", "Energies are from the valence-band top, and states are counted down to −12 eV. A shell may have gaps between its marks, so its centre is a mean and needn't be a level. Weight in a distant band can pull a mark far out, and the centre too.", "The shares of the highest filled and the lowest empty state are means over any states that are degenerate with them. Those within 0.3 eV can differ, since a flatter band nearby can outweigh that state.", "The rest of the states lies in shells that aren't named, such as most elements' outer s, or in no orbital, as between the atoms. Most metals' empty p shells aren't projected on, so their neighbours' counts and shares take in part of that weight.", "The empty d shell of Ca is projected on for the shares, and not for the counts.", "The d shell of Ca is wide enough to take in part of the neighbours' states, so its weight in the filled states can be too high.", "The remaining notes are on the crystal's structure and ground state.", "r²SCAN can choose the wrong magnetic order, or give one to a crystal that really has none."], "caution": "The crystal's structure or ground state is in some doubt; see the notes after the results.", "values": {"filled_shells": {"Co 3d": {"electrons_per_atom": 7.4, "centre_eV": -2.36, "lower_mark_eV": -4.7, "upper_mark_eV": -0.3}, "O 2p": {"electrons_per_atom": 5.3, "centre_eV": -3.18, "lower_mark_eV": -4.7, "upper_mark_eV": -1.3}, "S 3p": {"electrons_per_atom": 5.1, "centre_eV": -3.54, "lower_mark_eV": -5.2, "upper_mark_eV": -1.0}}, "shares_within_0.3_eV_of_the_valence_band_top_percent": {"Co 3d": 69, "S 3p": 18, "O 2p": 9, "Ca 3d": 1, "the rest": 3}, "shares_within_0.3_eV_of_the_conduction_band_bottom_percent": {"Co 3d": 70, "O 2p": 8, "Ca 3d": 7, "S 3p": 6, "the rest": 9}, "shares_of_the_highest_filled_state_percent": {"Co 3d": 65, "S 3p": 22, "O 2p": 10, "Ca 3d": 1, "the rest": 2}, "shares_of_the_lowest_empty_state_percent": {"Co 3d": 70, "O 2p": 8, "Ca 3d": 7, "S 3p": 5, "the rest": 11}}, "structure": {"cell": {"a": 3.744, "c": 10.954}, "sites": [["Ca", "2b", "1/3", "2/3", 0], ["Co", "2a", 0, 0, 0.2341], ["O", "2a", 0, 0, 0.0641], ["S", "2b", "1/3", "2/3", 0.307]], "relaxed_in": "r²SCAN", "starting_structure": "a calculated one from the Open Quantum Materials Database"}, "ground_state": {"method": "r²SCAN", "program": "our DFT code", "energy_above_hull_meV_per_atom": 0, "magnetic_order": "antiferromagnetic"}, "notes_on_the_results": {"notes": ["The remaining notes are on the crystal's structure and ground state.", "A non-collinear magnetic order, of which none was calculated, is likely to be lower.", "Without a U, the gap in r²SCAN of a compound with moments on an open d shell can be several times too narrow."]}, "run_times": {"this_property": ["Our DFT code, r²SCAN single point with density of states, 2 runs (32 atoms, 48 k-points, 360-point k-mesh for the density of states, spin-polarised): 2.2 min each on 16 vCPUs (AMD EPYC).", "Of these, the runs added for the analysis of the shells (methods run: r²SCAN) used 35 vCPU-minutes.", "Of these, the runs added for the analysis of the band edges (methods run: r²SCAN) used 35 vCPU-minutes.", "A calculation may also rest on runs that weren't added for it."]}}